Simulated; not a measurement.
{"formula": "TiAs", "space_group": "P6_3/mmc", "property": "optical response and colour of a metal", "method": {"name": "r²SCAN", "program": "dft", "known_error": "In our tests on 21 metals, its reflectance near 633 nm missed the measured one by 4 percentage points in the median, but by 19 to 28 in copper, TiN and AuAl₂, and in an earlier test by 38 in VN."}, "notes": ["The spectrum is that of independent particles, without local fields or spin–orbit coupling. The free electrons' damping isn't calculated, but taken as 0.1 eV. The transitions between bands are smeared by 0.1 eV, and their lifetimes, which would smooth peaks and dips, are left out.", "A reflectance is a flat surface's at normal incidence, and the colour is that of its mirror reflection in daylight. They and ε are means over polarisations. The film is free-standing and has that mean ε, and the sunlight is AM1.5G. The sphere is far smaller than the wavelength, and a value for a range is a mean over photon energy.", "The lowest plasmon is taken as the first energy at which ε₁ rises through zero with an ε₂ under 2, or under 5 if that zero is sharp. The strongest peak of energy loss can lie far higher. Over 8 eV ε₁ often grazes zero, so the plasmon can be many eV wide, and another zero could have counted. Its energy hasn't been tested against measurement."], "values": {"unscreened_plasma_energy_of_free_electrons_eV": 3.5, "least_unscreened_plasma_energy_over_polarisations_eV": 2.98, "polarisation_of_plasmon_and_onset": "along c", "lowest_plasmon_eV": 19.81, "interband_onset_eV": null, "reflectance_percent": {"450 nm": 43, "550 nm": 45, "633 nm": 46, "650 nm": 46}, "permittivity_at_633_nm": {"ε1": 6.0, "ε2": 17}, "interband_ε2": {"0.5 eV": 29, "0.75 eV": 27, "1 eV": 29, "1.25 eV": 21, "1.5 eV": 15, "2 eV": 17, "3 eV": 13, "5 eV": 9.5}, "colour_CIELAB": {"L*": 73, "a*": 1, "b*": 3, "C*": 3}, "sunlight_absorbed_by_an_opaque_piece_percent": 51, "daylight_through_a_10_nm_film_percent": 29, "width_of_hyperbolic_range_eV": 0.0, "absorption_of_a_small_sphere_in_water_um2_per_um3": {"400 to 700 nm": 14, "700 to 1350 nm": 6.7}, "mean_interband_ε2_from_800_to_2500_nm": 24}, "structure": {"cell": {"a": 3.672, "c": 6.039}, "sites": [["Ti", "2a", 0, 0, 0], ["As", "2c", "1/3", "2/3", 0.25]], "relaxed_in": "r²SCAN", "starting_structure": "a calculated one from the Materials Project"}, "ground_state": {"method": "r²SCAN", "program": "dft", "energy_above_hull_meV_per_atom": 7, "magnetic_order": "none"}, "notes_on_the_results": {"notes": ["The free electrons' plasma energy is 3.50 eV (3.0 across c and 4.4 along c). The plasmon is given for light polarised along c, where the crystal conducts best. That polarisation's ε₁ first rises through zero at 0.73 eV, but with an ε₂ of 27 that is too damped to count as a plasmon. The lowest zero that is sharp, or has little loss, is the plasmon at 19.81 eV.", "For light polarised along c, the ε₂ of the transitions between bands is already over 1 at 0.3 eV, the lowest energy that is looked at, so no onset is given. A clear window, in which it stays under 1 just above the plasmon, is looked for only where the plasmon lies under 5 eV.", "At 633 nm, depending on the polarisation, it reflects 43% across c and 52% along c, a contrast of 9 points.", "The absorption of a small sphere of it in water has no strong, clear peak between 0.5 and 5 eV, but rises to 50 μm² per μm³ by 5 eV. The sphere's plasmon needs ε₁ near −3.5 and a small ε₂.", "From 4.40 eV to 5.34 eV, ε₁ is negative for one polarisation and positive for another, and that is the widest of several such stretches. But to count as hyperbolic it has to be larger in size than ε₂ in both, and no such range is 0.05 eV wide. Within that stretch it comes nearest at 4.96 eV, where ε is 2.4 + 10i across c and −2.9 + 7.3i along c.", "The remaining notes are on the crystal's structure and ground state.", "The crystal lies 7 meV per atom above another structure of this formula, one from the Materials Project in space group P6_3/mmc too but with its atoms arranged differently."]}, "run_times": {"this_property": ["r²SCAN single point with independent-particle optics (4 atoms, 1,008 k-points, 32 empty bands): 3.0 min on 4 vCPUs (AMD EPYC)."]}}